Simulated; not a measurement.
{"formula": "Hf2PdCu3Al2", "space_group": "P3m1", "property": "electric field gradients and quadrupole couplings", "method": {"name": "r²SCAN", "program": "our DFT code", "known_error": "In our tests on 74 crystals, 83 quadrupole couplings of various elements lay typically 10% from the measured ones, and within 25% four times in five, though small ones can be far off."}, "notes": ["The gradients are for atoms at rest. Vzz is the tensor's principal value of largest size. A coupling is the size of eQVzz/h, for the isotope's tabulated quadrupole moment Q (Stone, IAEA, INDC(NDS)-0833, 2021). A site's number counts its element's sites in the structure's order.", "Spin–orbit coupling is left out, which can move the gradients at and beside Hf. In our tests it moved some heavy elements' by next to nothing, and Bi's in Bi₂Se₃ by over half.", "The gradient at Pd is what is left of large parts that cancel. In our repeats of gradients over 0.3 × 10²¹ V/m² that passed our other checks, our DFT code's and VASP's sizes differed by over a quarter at 3 of 36 sites of Pd and 12 of 55 of Pt."], "values": {"sites": {"Hf1": {"Vzz_1e21_V_per_m2": -16.2, "asymmetry": 0.0, "isotope": "177Hf", "quadrupole_coupling_size_MHz": 1320, "highest_NQR_line_MHz": 283}, "Hf2": {"Vzz_1e21_V_per_m2": -8.83, "asymmetry": 0.0, "isotope": "177Hf", "quadrupole_coupling_size_MHz": 720, "highest_NQR_line_MHz": 154}, "Pd": {"Vzz_1e21_V_per_m2": -2.89, "asymmetry": 0.0, "isotope": "105Pd", "quadrupole_coupling_size_MHz": 46.1, "highest_NQR_line_MHz": 13.8}, "Cu1": {"Vzz_1e21_V_per_m2": -1.54, "asymmetry": 0.0, "Vzz_axis": "along c (along its bonds to Hf and Pd)", "isotope": "63Cu", "quadrupole_coupling_size_MHz": 8.19, "highest_NQR_line_MHz": 4.09}, "Cu2": {"Vzz_1e21_V_per_m2": 0.37, "asymmetry": 0.0, "Vzz_axis": "along c (along its bonds to Cu and Hf)", "isotope": "63Cu", "quadrupole_coupling_size_MHz": 1.98, "highest_NQR_line_MHz": 0.991}, "Cu3": {"Vzz_1e21_V_per_m2": 0.74, "asymmetry": 0.0, "Vzz_axis": "along c (along its bonds to Cu and Hf)", "isotope": "63Cu", "quadrupole_coupling_size_MHz": 3.96, "highest_NQR_line_MHz": 1.98}, "Al1": {"Vzz_1e21_V_per_m2": 2.66, "asymmetry": 0.0, "isotope": "27Al", "quadrupole_coupling_size_MHz": 9.44, "highest_NQR_line_MHz": 2.83}, "Al2": {"Vzz_1e21_V_per_m2": 4.24, "asymmetry": 0.0, "isotope": "27Al", "quadrupole_coupling_size_MHz": 15.0, "highest_NQR_line_MHz": 4.51}}}, "structure": {"cell": {"a": 4.215, "c": 8.049}, "sites": [["Hf", "1a", 0, 0, 0], ["Hf", "1b", "1/3", "2/3", 0.4936], ["Pd", "1a", 0, 0, 0.6604], ["Cu", "1a", 0, 0, 0.3294], ["Cu", "1b", "1/3", "2/3", 0.1573], ["Cu", "1b", "1/3", "2/3", 0.8366], ["Al", "1c", "2/3", "1/3", 0.2321], ["Al", "1c", "2/3", "1/3", 0.7635]], "relaxed_in": "r²SCAN", "starting_structure": "a calculated one from the Open Quantum Materials Database"}, "ground_state": {"method": "r²SCAN", "program": "our DFT code", "energy_above_hull_meV_per_atom": 27, "magnetic_order": "none"}, "notes_on_the_results": {"notes": ["By Löwdin's projections, Cu1's d orbitals hold 9.65 electrons, and dxy + dx²−y² − (dxz + dyz)/2 − dz² is +0.02, with z along the axis of Vzz; Cu2's d orbitals hold 9.66 electrons, and dxy + dx²−y² − (dxz + dyz)/2 − dz² is +0.01, with z along the axis of Vzz; Cu3's d orbitals hold 9.66 electrons, and dxy + dx²−y² − (dxz + dyz)/2 − dz² is +0.02, with z along the axis of Vzz. These counts move charge from anions to cations, so they compare only between sites with like neighbours, and to about 0.03 electron. A positive imbalance makes Vzz more positive, but uneven p orbitals, which aren't counted, often outweigh it.", "At Hf1, Hf2, Pd, Al1 and Al2, a coarser mesh of k-points may change the gradient by up to a quarter, or by 0.04 × 10²¹ V/m² where it is small."]}, "run_times": {"this_property": ["Our DFT code, r²SCAN single point with electric field gradients, 2 runs (8 atoms): 26 s (1,800 k-points) and 84 s (3,630 k-points) on 16 vCPUs.", "Our DFT code, r²SCAN single point (8 atoms, 882 k-points): 77 s on 4 vCPUs (AMD EPYC).", "Together these used 34 vCPU-minutes."]}}